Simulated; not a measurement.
{"formula": "Bi3AsTe3S3", "space_group": "R3m", "property": "surface energy and band edges", "of": {"face": "(0 0 0 1)", "terminations": ["Te, with As at 1.54 Å beneath it as cut", "Te, with Bi at 1.85 Å and S at 3.62 Å beneath it as cut"]}, "method": {"name": "r²SCAN+rVV10 on a slab", "program": "dft"}, "notes": ["The cut breaks no bond between nearest neighbours.", "The slab's two sides differ, so its energy and stress are their means, and any pair of numbers is in the order of the terminations.", "The slab is bare and stoichiometric. A learned potential (PET-OMat) chose its cut.", "The values leave out spin–orbit coupling.", "The remaining notes are on the crystal's structure and ground state.", "Without spin–orbit coupling, the gap in r²SCAN+rVV10 of a compound of Pb, Bi or Po can be far wider than the real one, as it is in PbTe and Bi₂Te₃.", "With spin–orbit coupling a gap in r²SCAN+rVV10 is usually too narrow, so it needn't be nearer the real one than the gap without."], "caution": "Some of these results are doubtful; see the notes after them.", "values": {"mean_surface_energy_J_per_m2": null, "ionisation_energy_eV": null, "electron_affinity_eV": null}, "structure": {"cell": {"a": 4.109, "c": 58.888}, "sites": [["Bi", "3a", 0, 0, 0], ["Bi", "3a", 0, 0, 0.1049], ["Bi", "3a", 0, 0, 0.4996], ["As", "3a", 0, 0, 0.6104], ["Te", "3a", 0, 0, 0.1977], ["Te", "3a", 0, 0, 0.4072], ["Te", "3a", 0, 0, 0.9176], ["S", "3a", 0, 0, 0.3034], ["S", "3a", 0, 0, 0.6905], ["S", "3a", 0, 0, 0.8029]], "relaxed_in": "r²SCAN+rVV10", "starting_structure": "a calculated one, made by putting other elements into a structure from the Materials Project or the Crystallography Open Database and relaxing it with the learned potential PET-OMat", "slab": {"atoms": 20, "thickness_A": 39.3, "surface_cell": {"a": 4.11, "b": 4.11, "gamma": 120.0}}}, "ground_state": {"method": "r²SCAN+rVV10", "program": "dft", "energy_above_hull_meV_per_atom": 39, "magnetic_order": "none"}, "notes_on_the_results": {"notes": ["As cut, the slab seems to have an electric field inside, from a polar cut or from charge that passes between its sides, and it wasn't relaxed. Another termination of this face needn't have one. Such a field tilts a slab's levels, and makes its energy depend on its thickness. So its figures are unreliable, and none is given as a value."], "on_the_method": {"known_error": "None applies, since it gives no value."}}, "run_times": {"this_property": ["The learned potential PET-OMat, first guess at the structure, which DFT may not use (10 atoms): 9 s on 4 vCPUs (Intel Xeon).", "The learned potential PET-OMat, screening and relaxations of candidate slabs (at most 128 atoms, 14 faces): 4.9 min on 16 vCPUs (Intel Xeon).", "r²SCAN+rVV10 single point, 2 runs (20 atoms, 49 k-points, cell with vacuum): 10 s each on 16 vCPUs (AMD EPYC).", "r²SCAN+rVV10 single point (10 atoms, 98 k-points): 19 s on 4 vCPUs (AMD EPYC).", "r²SCAN+rVV10 single point with band energies, 2 runs (10 atoms, bands at 1 k-point): 9 s (100 k-points) and 10 s (64 k-points) on 4 vCPUs (AMD EPYC).", "HSE06 single point with band energies (10 atoms, 64 k-points, bands at 2 k-points): 41 s on 16 vCPUs (AMD EPYC).", "HSE06 single point with band energies (10 atoms, 64 k-points, bands at 3 k-points): 83 s on 16 vCPUs (AMD EPYC).", "Together these used 2.0 vCPU-hours.", "These runs were for 2 cuts of its faces together."]}}